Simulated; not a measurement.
{"formula": "Ag5BiSe4", "space_group": "C2/m", "property": "refractive index and optical absorption", "method": {"name": "r²SCAN by independent particles, moved to HSE06's gap, without excitons, local fields, phonons or spin–orbit coupling", "program": "dft", "known_error": "In our tests on 54 crystals with direct gaps over 1.2 eV, it missed the refractive index measured below the gap by 3% on average, while Abbe numbers were about a quarter too high, and absorption near the edge was often only half the measured."}, "notes": ["If p, d or f levels of Bi form a band edge, spin–orbit coupling mixes them, which can brighten a weak or forbidden transition, though not one that parity forbids, and can shrink the spread between polarisations.", "The onsets share the error of HSE06's gap. In our tests on 80 compounds of Cu or Ag, HSE06 missed the measured gap by 0.35 eV on average, and was usually too narrow.", "Coordinates of k are in the reciprocal axes of the conventional cell.", "The remaining notes are on the crystal's structure and ground state.", "r²SCAN puts Cu's and Ag's filled d levels too high, so such a compound's gap is typically 0.6 to 1.1 eV too narrow, and can close."], "caution": "Some of these results are doubtful; see the notes after them.", "values": {"refractive_index_at_long_wavelengths": 3.76, "electronic_permittivity": 14.2, "refractive_index_at_589_nm": 4.32, "refractive_index_at_589_nm_by_polarisation": {"along b": 4.03, "at 41° from c": 4.29, "at 27° from a": 4.63}, "birefringence_at_long_wavelengths": 0.125, "birefringence_at_589_nm": 0.599, "abbe_number": null, "onset_of_direct_absorption_at_1_per_μm_eV": 1.2, "onset_above_band_gap_eV": 0.8, "onset_of_direct_absorption_at_10_per_μm_eV": 1.47, "direct_absorption_at_589_nm_per_μm": 29, "efficiency_of_an_ideal_solar_cell_0.5_μm_thick_by_direct_absorption_percent": 5.5}, "structure": {"cell": {"a": 17.006, "b": 4.129, "c": 6.738, "beta": 103.32}, "sites": [["Ag", "2a", 0, 0, 0], ["Ag", "4i", 0.2994, 0, 0.8286], ["Ag", "4i", 0.3055, 0, 0.3998], ["Bi", "2c", 0, 0, 0.5], ["Se", "4i", 0.1494, 0, 0.8349], ["Se", "4i", 0.4367, 0, 0.7331]], "relaxed_in": "r²SCAN", "starting_structure": "a calculated one from the Alexandria database"}, "ground_state": {"method": "r²SCAN", "program": "dft", "energy_above_hull_meV_per_atom": 68, "magnetic_order": "none"}, "notes_on_the_results": {"notes": ["Every transition is moved up by 0.36 eV, which makes the least direct gap 0.88 eV, as in HSE06. The band gap in HSE06 is 0.39 eV, and without phonons nothing is absorbed between the two.", "The transition across r²SCAN's least direct gap, at a point near k = (0.12, 0, −0.28), is forbidden or nearly so: its Kane energy 2|p|²/m is under 0.01 eV. The first transition at that point whose mean Kane energy is 1 eV or more lies 0.54 eV higher.", "Direct absorption that is under 1 per μm, but can still matter in a thick piece, begins at the least direct gap of 0.88 eV.", "Some polarisation reaches 1 per μm at 1.11 eV, and at 1.39 eV all of them do, a spread of 0.29 eV. The first polarisation lies along b and the last at 43° from a, 90° apart.", "Up to 8 eV, the mean ε₂, smoothed by 0.1 eV, has a peak of 20 at 2.8 eV.", "Light of 589 nm lies above the direct gap, so the index there is the real part of a complex one, which we haven't tested and which can change fast with the wavelength. The mean index doesn't rise from 656 nm to 486, where it is 4.45 and 4.29, so it has no Abbe number.", "Sunlight (AM1.5G) offers 67.0 mA/cm² above the band gap of 0.39 eV, of which a film 500 nm thick on a mirror, with no reflection at its front, absorbs 42.2 by direct transitions. With only the radiative loss of a perfect absorber with that gap, a film's efficiency would be 5.5%. With so indirect a gap a real film also absorbs with a phonon's help, as silicon does, and could be far more efficient.", "Spin–orbit coupling, which is left out, narrows the least direct gap by 0.06 eV, and may move the onsets by as much.", "Spin–orbit coupling may invert these bands, which would make this spectrum's edge false.", "The remaining notes are on the crystal's structure and ground state.", "The crystal's relaxation moved far from the starting structure."]}, "run_times": {"this_property": ["HSE06 single point with band energies, 4 runs (10 atoms, 80 k-points): from 23 s (bands at 1 k-point) to 47 s (bands at 9 k-points) on 16 vCPUs, summing to 2.3 min.", "HSE06 single point (10 atoms, 80 k-points): 26 s on 16 vCPUs (AMD EPYC).", "r²SCAN single point with independent-particle optics (10 atoms, 162 k-points, 131 bands, k·p interpolation between the k-points): 87 s on 4 vCPUs (AMD EPYC).", "r²SCAN single point with independent-particle optics (10 atoms, 162 k-points, 1 k-point for the optics, 16 empty bands): 33 s on 4 vCPUs (AMD EPYC).", "Together these used 52 vCPU-minutes."]}}